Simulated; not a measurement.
{"formula": "(N2H5)4(P4O12)", "space_group": "P-1", "property": "Bader charges", "method": {"name": "r²SCAN+rVV10, with Bader's analysis of the density", "program": "our DFT code", "known_error": "In our tests on over 100 crystals, our DFT code's and VASP's mean charges of an element differed by 0.01 e in the median, and by about 0.3 e at most, in perchlorates, where our DFT code's match a calculation with all the electrons."}, "notes": ["Sites are numbered by element in the order of the structure's list, and are given only where an element's atoms differ by 0.05 e or more.", "A Bader charge is not an oxidation state: in a salt it's usually smaller, and in an alloy it also counts how the atoms share the space.", "Our own script averages the atoms' charges, and gives any maximum of the density on a bond between two like atoms of a non-metal or metalloid to those atoms.", "The remaining notes are on the crystal's structure and ground state.", "In a crystal of molecules, the gap in r²SCAN+rVV10 was typically 35 to 45% narrower than by G₀W₀ in our tests."], "caution": "The crystal's structure or ground state is in some doubt; see the notes after the results.", "values": {"mean_charges_e": {"P": 3.85, "O": -1.56, "N": -0.8, "H": 0.48}, "charges_of_unlike_sites_e": {"O1": -1.61, "O2": -1.54, "O3": -1.54, "O4": -1.61, "O5": -1.53, "O6": -1.54, "N1": -0.76, "N2": -0.85, "N3": -0.83, "N4": -0.74, "H1": 0.52, "H2": 0.45, "H3": 0.44, "H4": 0.44, "H5": 0.5, "H6": 0.51, "H7": 0.53, "H8": 0.51, "H9": 0.43, "H10": 0.51}, "mean_basin_volumes_Å3": {"P": 3.0, "O": 17.1, "N": 13.6, "H": 2.8}}, "structure": {"cell": {"a": 7.277, "b": 7.59, "c": 8.393, "alpha": 68.24, "beta": 65.54, "gamma": 84.46}, "sites": [["P", "2i", 0.1686, 0.1272, 0.2357], ["P", "2i", 0.2166, 0.7741, 0.5146], ["O", "2i", 0.0243, 0.2383, 0.3693], ["O", "2i", 0.0435, 0.0103, 0.2045], ["O", "2i", 0.253, 0.6457, 0.4081], ["O", "2i", 0.2714, 0.9926, 0.3726], ["O", "2i", 0.3305, 0.2682, 0.0764], ["O", "2i", 0.3258, 0.7471, 0.6372], ["N", "2i", 0.1483, 0.6414, 0.1041], ["N", "2i", 0.2677, 0.2633, 0.5906], ["N", "2i", 0.2756, 0.8058, 0.9551], ["N", "2i", 0.2888, 0.2355, 0.7622], ["H", "2i", 0.1512, 0.1674, 0.6294], ["H", "2i", 0.17, 0.6311, 0.2202], ["H", "2i", 0.1612, 0.2858, 0.8398], ["H", "2i", 0.2121, 0.527, 0.0704], ["H", "2i", 0.2157, 0.927, 0.9773], ["H", "2i", 0.2396, 0.4026, 0.5243], ["H", "2i", 0.2778, 0.8092, 0.8295], ["H", "2i", 0.4027, 0.2334, 0.4988], ["H", "2i", 0.4094, 0.3214, 0.7276], ["H", "2i", 0.4236, 0.7978, 0.9445]], "relaxed_in": "r²SCAN+rVV10", "starting_structure": "a measured one from the Crystallography Open Database"}, "ground_state": {"method": "r²SCAN+rVV10", "program": "our DFT code", "energy_above_hull_meV_per_atom": 130, "magnetic_order": "none"}, "notes_on_the_results": {"notes": ["The basins leave out 2% of the cell, where the density is under 0.001 electrons per bohr³.", "The remaining notes are on the crystal's structure and ground state.", "Learned potentials relaxed some other structures of this formula and put them higher, and DFT didn't calculate them, so one may still be lower."]}, "run_times": {"this_property": ["Our DFT code, r²SCAN+rVV10 single point with Bader charges (44 atoms, 100 k-points): 15 s on 16 vCPUs (AMD EPYC)."]}}